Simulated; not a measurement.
{"formula": "LiNpVO6", "space_group": "P-1", "property": "Mössbauer parameters", "of": {"nucleus": "237Np"}, "method": {"name": "r²SCAN", "program": "dft", "known_error": "In our tests its isomer shifts missed 6 measured ones by 6 mm/s on average, of a range of 92."}, "notes": ["The parameters are for atoms at rest. They are calculated with harder PAW data than usual. Velocities are for the γ ray of 59.54 keV. They are calculated without the U, on the structure and in the magnetic order that r²SCAN+U gave. The coupling is eQVzz, for the ground level's tabulated quadrupole moment Q of +3886 mb (Stone, IAEA, INDC(NDS)-0833, 2021). A site's number counts its element's sites in the structure's order.", "The isomer shift is against NpAl₂, from the density at the nucleus by a straight line that is fitted to the measured shifts of 6 sites. So few sites, of which only one is in a metal, make the known error itself unsure. The one of Np(VI) was missed by 16 mm/s when it was left out of the fit. We haven't compared this nucleus's calculated couplings with measured ones.", "Spin–orbit coupling is left out, which can move the gradients at and beside Np. In our tests it moved some heavy elements' by next to nothing, and Bi's in Bi₂Se₃ by over half.", "The gradients are those of the magnetic state, whose order, uneven filling of the orbitals or slight distortion can give a site a gradient or an asymmetry that the structure's symmetry forbids.", "The remaining notes are on the crystal's structure and ground state.", "The ground state's moments on neptunium are the spins alone, without the orbital moments that spin–orbit coupling brings. The real moments on neptunium, and their order, may be quite different, or they may vanish.", "With spin–orbit coupling a gap in r²SCAN+U is usually too narrow, so it needn't be nearer the real one than the gap without.", "r²SCAN+U can choose the wrong magnetic order, or give one to a crystal that really has none."], "caution": "The crystal's structure or ground state is in some doubt; see the notes after the results.", "structure": {"cell": {"a": 5.067, "b": 5.342, "c": 10.015, "alpha": 89.05, "beta": 83.16, "gamma": 75.21}, "sites": [["Li", "2i", 0.0443, 0.56, 0.2267], ["Np", "1a", 0, 0, 0], ["Np", "1h", 0.5, 0.5, 0.5], ["V", "2i", 0.4114, 0.9829, 0.2565], ["O", "2i", 0.1762, 0.1786, 0.1636], ["O", "2i", 0.1848, 0.5089, 0.6008], ["O", "2i", 0.2373, 0.7018, 0.0279], ["O", "2i", 0.2901, 0.7329, 0.3286], ["O", "2i", 0.2733, 0.1382, 0.8371], ["O", "2i", 0.4611, 0.1641, 0.3818]], "relaxed_in": "r²SCAN+U (U = 1 eV on Np and 1 eV on V)", "starting_structure": "a guess, made by putting other elements into another crystal's structure, and relaxing or resizing it with learned potentials"}, "values": {"sites": {"Np1": {"isomer_shift_mm_per_s": -52, "quadrupole_coupling_mm_per_s": null}, "Np2": {"isomer_shift_mm_per_s": -52, "quadrupole_coupling_mm_per_s": null}}, "mean_isomer_shift_mm_per_s": -52}, "ground_state": {"method": "r²SCAN+U", "program": "dft", "energy_above_hull_meV_per_atom": 0, "magnetic_order": "ferromagnetic", "kind_of_order_is_decided_in_this_method": false}, "notes_on_the_results": {"notes": ["At Np1 the calculation gives a quadrupole coupling eQVzz of +217.32 mm/s, from Vzz = +111 towards a neighbouring O and η = 0.10, with Vzz in 10²¹ V/m².", "At Np2 the calculation gives a quadrupole coupling eQVzz of +206.26 mm/s, from Vzz = +105 towards a neighbouring O and η = 0.48, with Vzz in 10²¹ V/m².", "No quadrupole coupling is given as a value, since the f shell may be partly filled, and this calculation can't be relied on for which of its orbitals are filled.", "No hyperfine field is given, since at Np it usually comes mostly from the 5f electrons' orbital moment, which needs spin–orbit coupling.", "The remaining notes are on the crystal's structure and ground state.", "The magnetic order is undecided, since the lowest states are too close to rank with confidence.", "The gap depends on the order: in r²SCAN+U and on the same k-points, another state, with opposed spins and no net moment, has a gap that is 0.09 eV wider.", "The electrons with a U may settle in several states, and this is the lowest that a search found in this cell."]}, "run_times": {"this_property": ["r²SCAN single point, 2 runs (18 atoms, spin-polarised): 23 s (40 k-points) and 62 s (160 k-points) on 16 vCPUs (Intel Xeon).", "r²SCAN single point with electric field gradients (18 atoms, 160 k-points, spin-polarised, 800 eV cutoff): 2.4 min on 16 vCPUs (Intel Xeon).", "Together these used 61 vCPU-minutes."]}}